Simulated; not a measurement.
{"formula": "BaLaAuTeSe2", "space_group": "Cmcm", "property": "self-trapping of a carrier as a small polaron", "of": {"carrier": "hole"}, "method": {"name": "r²SCAN+rVV10 supercell at one k-point, searched from several distortions in PBEsol, with the carrier's self-interaction avoided by taking its energy from an orbital of the distorted, neutral cell and its forces from a run with a twentieth of it", "program": "VASP 6.6.1, with our DFT code for the permittivities", "known_error": "In 34 cases in oxides and halides, of which only three were free holes, it agreed with measurement on whether a carrier traps itself."}, "notes": ["A starting distortion around a single atom was calculated for Te, Au and Se, and for no other element.", "Only a few of the crystal's bonds and sites were distorted, so a trap elsewhere isn't ruled out.", "The values leave out spin–orbit coupling.", "The remaining notes are on the crystal's structure and ground state.", "The gap in r²SCAN+rVV10 is typically 20 to 30% too narrow, by our tests."], "values": {"trapping_energy_eV": 0.0}, "structure": {"cell": {"a": 4.371, "b": 14.642, "c": 11.563}, "sites": [["Ba", "4c", 0, 0.2272, 0.25], ["La", "4a", 0, 0, 0], ["Au", "4c", 0, 0.5272, 0.25], ["Te", "4c", 0, 0.9084, 0.25], ["Se", "8f", 0, 0.3656, 0.5664]], "relaxed_in": "r²SCAN+rVV10", "starting_structure": "a calculated one from the Open Quantum Materials Database"}, "ground_state": {"method": "r²SCAN+rVV10", "program": "our DFT code", "energy_above_hull_meV_per_atom": 62, "magnetic_order": "none"}, "notes_on_the_results": {"notes": ["The supercell has 48 atoms, and its images lie 9.8 Å apart. In that cell, at one mean-value k-point, away from Γ, VASP relaxed five starting distortions with PBEsol, in which none bound the hole, and then the likeliest of them with r²SCAN+rVV10. In r²SCAN+rVV10, at that k-point, the undistorted cell's highest filled orbital is 40% on Te, 33% on Au, 17% on Se and 6% on La, counting only what lies within spheres about the atoms.", "No self-trapped hole was found. From the likeliest starting structure it spread too far to count as localised in both functionals, even when the forces that it exerts on the atoms were artificially increased. So the trapping energy is given as 0. A large polaron, wider than the cell, isn't ruled out."]}, "run_times": {"this_property": ["Our DFT code, r²SCAN single point, 2 runs (12 atoms): 12 s (24 k-points) and 22 s (120 k-points) on 4 vCPUs (AMD EPYC).", "Our DFT code, r²SCAN single point with band energies (12 atoms, 24 k-points, bands at 57 k-points): 11 s on 16 vCPUs (AMD EPYC).", "Our DFT code, r²SCAN single point with band energies (12 atoms, 24 k-points, bands at 12 k-points): 21 s on 4 vCPUs (AMD EPYC).", "Our DFT code, r²SCAN DFPT Γ-point phonons, permittivity and Born charges with their ground state (12 atoms, 80 k-points, further k-points of its own for the field's response): 1.8 min on 16 vCPUs (AMD EPYC).", "pydefect, finite-size charge corrections: 2 s on 4 vCPUs (Intel Xeon)."]}}